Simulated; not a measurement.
{"material": "amorphous Y₀.₈Mg₀.₂O₁.₄ on 4H-SiC", "family": "amorphous insulators on GaN and silicon carbide", "design": {"channel": "4H-SiC", "host": "Y", "guest": "Mg", "share": 0.2, "nitrogen": 0}, "what": "one periodic stack of amorphous Y₀.₈Mg₀.₂O₁.₄ and 4H-SiC(0001), with two interfaces", "formula": "Mg8Y32C120H24O68Si120", "method": "Quenched from the melt with the learned potential PET-MAD, and partly relaxed in r²SCAN with the channel's inner planes held. The barriers use this stack's line-up, HSE06 edges for the channel, and dielectric-dependent PBE0 edges for the vibrating glass. The channel is two mirrored halves, whose backs are capped with hydrogen and face each other across a gap.", "check_against_measurements": {"summary": "Barriers for holes were compared with 18 photoemission values from three groups, mostly of simple oxides on GaN. A change of insulator within one group's values was 0.63 eV off, against 1.03 eV for predicting no change, but among the metal oxides alone it was hardly better than predicting no change. Barriers for electrons failed the same check (1.6 eV off, no better than no change), and oxynitrides, the interface's own dipole and the other properties are unchecked.", "properties": {"barrier for holes": {"bar": "missed, with an error in a change of 0.63 eV, where 0.5 was allowed and predicting no change gives 1.03", "least_change_taken_as_resolved": "0.65 eV"}}, "failed": {"barrier for electrons": "an error in a change of 1.63 eV, against a bar of 0.50 and 1.60 for predicting no change"}}, "caveats": ["The hybrid's gaps of these glasses can miss those of real films by about 2 eV either way. Silica's is 9.9 eV against a measured 8.9 (Afanas'ev and Stesmans, 2000), and MgO's barriers on GaN are 2.3 eV for holes and 0.1 for electrons, against a measured 1.2 and 2.8 (Supardan and colleagues, 2019)."], "caution": "Some of these results are doubtful; see the notes after them.", "quench_ps": 13.8, "barriers_ev": {"electrons": 0.376, "holes": 2.299}, "r2scan_gap_at_one_k_point_ev": 2.032, "largest_force_left_ev_angstrom": 0.085, "structure_from_learned_potential": {"lattice_angstrom": [[9.228, 5.328, 0.0], [-9.228, 5.328, 0.0], [0.0, 0.0, 44.911]], "sites_fractional": [["Si", 0.0029, 0.498, 0.6114], ["Si", 0.1716, 0.8347, 0.6129], ["Si", 0.0046, 0.0033, 0.6109], ["Si", 0.1691, 0.3331, 0.61], ["Si", 0.3384, 0.6657, 0.6107], ["Si", 0.3351, 0.1688, 0.6107], ["Si", 0.4994, 0.4962, 0.6093], ["Si", 0.6703, 0.8309, 0.6109], ["Si", 0.5034, 0.0013, 0.6103], ["Si", 0.6681, 0.3334, 0.6106], ["Si", 0.8353, 0.6656, 0.6089], ["Si", 0.8347, 0.1641, 0.6121], ["C", 0.1698, 0.6672, 0.5977], ["C", 0.3349, 0.0001, 0.5968], ["C", 0.1688, 0.1667, 0.5957], ["C", 0.3351, 0.4999, 0.5954], ["C", 0.504, 0.8336, 0.5964], ["C", 0.5023, 0.332, 0.5956], ["C", 0.6682, 0.6648, 0.5959], ["C", 0.8354, 0.999, 0.5968], ["C", 0.6703, 0.1677, 0.5967], ["C", 0.8361, 0.4988, 0.5965], ["C", 0.0045, 0.8345, 0.5975], ["C", 0.9997, 0.3311, 0.5967], ["Si", 0.1673, 0.667, 0.555], ["Si", 0.3332, 0.9998, 0.5547], ["Si", 0.1669, 0.1666, 0.5542], ["Si", 0.3333, 0.5001, 0.554], ["Si", 0.5007, 0.8334, 0.5545], ["Si", 0.5001, 0.3327, 0.5541], ["Si", 0.667, 0.6665, 0.554], ["Si", 0.8336, 0.0002, 0.5547], ["Si", 0.6675, 0.1669, 0.5546], ["Si", 0.8337, 0.4999, 0.5543], ["Si", 0.0009, 0.8335, 0.5547], ["Si", 0.9995, 0.3327, 0.5547], ["C", 0.1667, 0.5, 0.5402], ["C", 0.3333, 0.8333, 0.5402], ["C", 0.1667, 1.0, 0.5402], ["C", 0.3333, 0.3333, 0.5402], ["C", 0.5, 0.6667, 0.5402], ["C", 0.5, 0.1667, 0.5402], ["C", 0.6667, 0.5, 0.5402], ["C", 0.8333, 0.8333, 0.5402], ["C", 0.6667, 1.0, 0.5402], ["C", 0.8333, 0.3333, 0.5402], ["C", 0.0, 0.6667, 0.5402], ["C", 0.0, 0.1667, 0.5402], ["Si", 0.1667, 0.5, 0.4981], ["Si", 0.3333, 0.8333, 0.4981], ["Si", 0.1667, 1.0, 0.4981], ["Si", 0.3333, 0.3333, 0.4981], ["Si", 0.5, 0.6667, 0.4981], ["Si", 0.5, 0.1667, 0.4981], ["Si", 0.6667, 0.5, 0.4981], ["Si", 0.8333, 0.8333, 0.4981], ["Si", 0.6667, 1.0, 0.4981], ["Si", 0.8333, 0.3333, 0.4981], ["Si", 0.0, 0.6667, 0.4981], ["Si", 0.0, 0.1667, 0.4981], ["C", 0.1667, 0.6667, 0.484], ["C", 0.3333, 0.0, 0.484], ["C", 0.1667, 0.1667, 0.484], ["C", 0.3333, 0.5, 0.484], ["C", 0.5, 0.8333, 0.484], ["C", 0.5, 0.3333, 0.484], ["C", 0.6667, 0.6667, 0.484], ["C", 0.8333, 0.0, 0.484], ["C", 0.6667, 0.1667, 0.484], ["C", 0.8333, 0.5, 0.484], ["C", 0.0, 0.8333, 0.484], ["C", 0.0, 0.3333, 0.484], ["Si", 0.1667, 0.6667, 0.442], ["Si", 0.3333, 0.0, 0.442], ["Si", 0.1667, 0.1667, 0.442], ["Si", 0.3333, 0.5, 0.442], ["Si", 0.5, 0.8333, 0.442], ["Si", 0.5, 0.3333, 0.442], ["Si", 0.6667, 0.6667, 0.442], ["Si", 0.8333, 0.0, 0.442], ["Si", 0.6667, 0.1667, 0.442], ["Si", 0.8333, 0.5, 0.442], ["Si", 0.0, 0.8333, 0.442], ["Si", 0.0, 0.3333, 0.442], ["C", 1.0, 0.5, 0.4281], ["C", 0.1667, 0.8333, 0.4281], ["C", 0.0, 0.0, 0.4281], ["C", 0.1667, 0.3333, 0.4281], ["C", 0.3333, 0.6667, 0.4281], ["C", 0.3333, 0.1667, 0.4281], ["C", 0.5, 0.5, 0.4281], ["C", 0.6667, 0.8333, 0.4281], ["C", 0.5, 1.0, 0.4281], ["C", 0.6667, 0.3333, 0.4281], ["C", 0.8333, 0.6667, 0.4281], ["C", 0.8333, 0.1667, 0.4281], ["Si", 1.0, 0.5, 0.3859], ["Si", 0.1667, 0.8333, 0.3859], ["Si", 0.0, 0.0, 0.3859], ["Si", 0.1667, 0.3333, 0.3859], ["Si", 0.3333, 0.6667, 0.3859], ["Si", 0.3333, 0.1667, 0.3859], ["Si", 0.5, 0.5, 0.3859], ["Si", 0.6667, 0.8333, 0.3859], ["Si", 0.5, 1.0, 0.3859], ["Si", 0.6667, 0.3333, 0.3859], ["Si", 0.8333, 0.6667, 0.3859], ["Si", 0.8333, 0.1667, 0.3859], ["C", 0.1667, 0.6667, 0.3719], ["C", 0.3333, 0.0, 0.3719], ["C", 0.1667, 0.1667, 0.3719], ["C", 0.3333, 0.5, 0.3719], ["C", 0.5, 0.8333, 0.3719], ["C", 0.5, 0.3333, 0.3719], ["C", 0.6667, 0.6667, 0.3719], ["C", 0.8333, 0.0, 0.3719], ["C", 0.6667, 0.1667, 0.3719], ["C", 0.8333, 0.5, 0.3719], ["C", 0.0, 0.8333, 0.3719], ["C", 0.0, 0.3333, 0.3719], ["H", 0.1667, 0.6667, 0.3481], ["H", 0.3333, 0.0, 0.3481], ["H", 0.1667, 0.1667, 0.3481], ["H", 0.3333, 0.5, 0.3481], ["H", 0.5, 0.8333, 0.3481], ["H", 0.5, 0.3333, 0.3481], ["H", 0.6667, 0.6667, 0.3481], ["H", 0.8333, 0.0, 0.3481], ["H", 0.6667, 0.1667, 0.3481], ["H", 0.8333, 0.5, 0.3481], ["H", 0.0, 0.8333, 0.3481], ["H", 0.0, 0.3333, 0.3481], ["Si", 0.9983, 0.5045, 0.0004], ["Si", 0.167, 0.8384, 0.9993], ["Si", 0.9983, 0.0029, 0.0004], ["Si", 0.1674, 0.3369, 0.9985], ["Si", 0.3332, 0.67, 0.0004], ["Si", 0.335, 0.1736, 0.9983], ["Si", 0.5022, 0.5066, 0.9987], ["Si", 0.6643, 0.8413, 0.0008], ["Si", 0.5, 0.0048, 0.0003], ["Si", 0.6683, 0.3386, 0.9997], ["Si", 0.8322, 0.6723, 0.0], ["Si", 0.8332, 0.1704, 0.0], ["C", 0.166, 0.6708, 0.0138], ["C", 0.3332, 0.0057, 0.0133], ["C", 0.1675, 0.1709, 0.0132], ["C", 0.3336, 0.5024, 0.0131], ["C", 0.4971, 0.8375, 0.0147], ["C", 0.5009, 0.3383, 0.0128], ["C", 0.6662, 0.6722, 0.0138], ["C", 0.8338, 0.0048, 0.0144], ["C", 0.6669, 0.171, 0.0138], ["C", 0.8325, 0.5048, 0.014], ["C", 0.0002, 0.8365, 0.0137], ["C", 0.0013, 0.3375, 0.0132], ["Si", 0.1666, 0.6676, 0.056], ["Si", 0.3332, 0.0011, 0.0557], ["Si", 0.1671, 0.1677, 0.0556], ["Si", 0.3333, 0.5, 0.0557], ["Si", 0.4993, 0.834, 0.0563], ["Si", 0.4999, 0.334, 0.0555], ["Si", 0.6664, 0.6673, 0.0559], ["Si", 0.8335, 0.0009, 0.0562], ["Si", 0.6667, 0.1673, 0.056], ["Si", 0.833, 0.5008, 0.0561], ["Si", 0.0001, 0.8337, 0.0559], ["Si", 0.0006, 0.3339, 0.0557], ["C", 0.1667, 0.5, 0.07], ["C", 0.3333, 0.8333, 0.07], ["C", 0.1667, 1.0, 0.07], ["C", 0.3333, 0.3333, 0.07], ["C", 0.5, 0.6667, 0.07], ["C", 0.5, 0.1667, 0.07], ["C", 0.6667, 0.5, 0.07], ["C", 0.8333, 0.8333, 0.07], ["C", 0.6667, 1.0, 0.07], ["C", 0.8333, 0.3333, 0.07], ["C", 0.0, 0.6667, 0.07], ["C", 0.0, 0.1667, 0.07], ["Si", 0.1667, 0.5, 0.1121], ["Si", 0.3333, 0.8333, 0.1121], ["Si", 0.1667, 1.0, 0.1121], ["Si", 0.3333, 0.3333, 0.1121], ["Si", 0.5, 0.6667, 0.1121], ["Si", 0.5, 0.1667, 0.1121], ["Si", 0.6667, 0.5, 0.1121], ["Si", 0.8333, 0.8333, 0.1121], ["Si", 0.6667, 1.0, 0.1121], ["Si", 0.8333, 0.3333, 0.1121], ["Si", 0.0, 0.6667, 0.1121], ["Si", 0.0, 0.1667, 0.1121], ["C", 0.1667, 0.6667, 0.1262], ["C", 0.3333, 0.0, 0.1262], ["C", 0.1667, 0.1667, 0.1262], ["C", 0.3333, 0.5, 0.1262], ["C", 0.5, 0.8333, 0.1262], ["C", 0.5, 0.3333, 0.1262], ["C", 0.6667, 0.6667, 0.1262], ["C", 0.8333, 0.0, 0.1262], ["C", 0.6667, 0.1667, 0.1262], ["C", 0.8333, 0.5, 0.1262], ["C", 0.0, 0.8333, 0.1262], ["C", 0.0, 0.3333, 0.1262], ["Si", 0.1667, 0.6667, 0.1682], ["Si", 0.3333, 0.0, 0.1682], ["Si", 0.1667, 0.1667, 0.1682], ["Si", 0.3333, 0.5, 0.1682], ["Si", 0.5, 0.8333, 0.1682], ["Si", 0.5, 0.3333, 0.1682], ["Si", 0.6667, 0.6667, 0.1682], ["Si", 0.8333, 0.0, 0.1682], ["Si", 0.6667, 0.1667, 0.1682], ["Si", 0.8333, 0.5, 0.1682], ["Si", 0.0, 0.8333, 0.1682], ["Si", 0.0, 0.3333, 0.1682], ["C", 1.0, 0.5, 0.1821], ["C", 0.1667, 0.8333, 0.1821], ["C", 0.0, 0.0, 0.1821], ["C", 0.1667, 0.3333, 0.1821], ["C", 0.3333, 0.6667, 0.1821], ["C", 0.3333, 0.1667, 0.1821], ["C", 0.5, 0.5, 0.1821], ["C", 0.6667, 0.8333, 0.1821], ["C", 0.5, 1.0, 0.1821], ["C", 0.6667, 0.3333, 0.1821], ["C", 0.8333, 0.6667, 0.1821], ["C", 0.8333, 0.1667, 0.1821], ["Si", 1.0, 0.5, 0.2243], ["Si", 0.1667, 0.8333, 0.2243], ["Si", 0.0, 0.0, 0.2243], ["Si", 0.1667, 0.3333, 0.2243], ["Si", 0.3333, 0.6667, 0.2243], ["Si", 0.3333, 0.1667, 0.2243], ["Si", 0.5, 0.5, 0.2243], ["Si", 0.6667, 0.8333, 0.2243], ["Si", 0.5, 1.0, 0.2243], ["Si", 0.6667, 0.3333, 0.2243], ["Si", 0.8333, 0.6667, 0.2243], ["Si", 0.8333, 0.1667, 0.2243], ["C", 0.1667, 0.6667, 0.2383], ["C", 0.3333, 0.0, 0.2383], ["C", 0.1667, 0.1667, 0.2383], ["C", 0.3333, 0.5, 0.2383], ["C", 0.5, 0.8333, 0.2383], ["C", 0.5, 0.3333, 0.2383], ["C", 0.6667, 0.6667, 0.2383], ["C", 0.8333, 0.0, 0.2383], ["C", 0.6667, 0.1667, 0.2383], ["C", 0.8333, 0.5, 0.2383], ["C", 0.0, 0.8333, 0.2383], ["C", 0.0, 0.3333, 0.2383], ["H", 0.1667, 0.6667, 0.2621], ["H", 0.3333, 0.0, 0.2621], ["H", 0.1667, 0.1667, 0.2621], ["H", 0.3333, 0.5, 0.2621], ["H", 0.5, 0.8333, 0.2621], ["H", 0.5, 0.3333, 0.2621], ["H", 0.6667, 0.6667, 0.2621], ["H", 0.8333, 0.0, 0.2621], ["H", 0.6667, 0.1667, 0.2621], ["H", 0.8333, 0.5, 0.2621], ["H", 0.0, 0.8333, 0.2621], ["H", 0.0, 0.3333, 0.2621], ["O", 0.0001, 0.0027, 0.964], ["Y", 0.8197, 0.5419, 0.8015], ["Y", 0.359, 0.8972, 0.8691], ["O", 0.3519, 0.5971, 0.7051], ["O", 0.1189, 0.4245, 0.7615], ["O", 0.2263, 0.6724, 0.8478], ["Y", 0.1148, 0.5052, 0.8092], ["O", 0.056, 0.3172, 0.84], ["Y", 0.8341, 0.5182, 0.9323], ["O", 0.6055, 0.3411, 0.8284], ["O", 0.8401, 0.1582, 0.715], ["O", 0.134, 0.0928, 0.9058], ["O", 0.9302, 0.5134, 0.839], ["Y", 0.1494, 0.3995, 0.6874], ["O", 0.5148, 0.8125, 0.8579], ["O", 0.4664, 0.7597, 0.7591], ["O", 0.5079, 0.0043, 0.6464], ["Y", 0.8975, 0.5592, 0.6799], ["O", 0.8448, 0.3285, 0.7898], ["O", 0.9799, 0.4903, 0.9021], ["O", 0.1767, 0.8499, 0.9624], ["O", 0.2603, 0.7413, 0.9072], ["O", 0.6766, 0.3424, 0.9629], ["Y", 0.0453, 0.6703, 0.872], ["Mg", 0.1639, 0.0084, 0.9433], ["O", 0.9646, 0.79, 0.7986], ["O", 0.9471, 0.0826, 0.7794], ["O", 0.5292, 0.5862, 0.9017], ["O", 0.5377, 0.0618, 0.8925], ["O", 0.7481, 0.7919, 0.7563], ["Y", 0.1661, 0.2202, 0.7579], ["O", 0.3356, 0.179, 0.6466], ["Y", 0.4338, 0.7915, 0.8067], ["Mg", 0.3418, 0.8405, 0.9446], ["Y", 0.968, 0.8092, 0.7461], ["O", 0.4986, 0.007, 0.9633], ["O", 0.912, 0.9978, 0.848], ["Y", 0.6457, 0.5261, 0.8689], ["O", 0.0099, 0.0088, 0.6471], ["Mg", 0.5133, 0.6479, 0.6706], ["Y", 0.4367, 0.4023, 0.811], ["O", 0.3953, 0.3826, 0.8613], ["O", 0.8893, 0.578, 0.7541], ["O", 0.1773, 0.2208, 0.7079], ["Y", 0.1943, 0.9473, 0.8065], ["O", 0.0444, 0.519, 0.7077], ["Y", 0.6813, 0.973, 0.7476], ["Y", 0.5278, 0.603, 0.7393], ["Y", 0.8827, 0.3663, 0.7406], ["O", 0.6744, 0.8173, 0.6472], ["O", 0.6743, 0.6235, 0.8225], ["Y", 0.6602, 0.1693, 0.9331], ["O", 0.8559, 0.6857, 0.8945], ["O", 0.1818, 0.8443, 0.6497], ["O", 0.6703, 0.3377, 0.6471], ["Mg", 0.9654, 0.9056, 0.8826], ["O", 0.9994, 0.4945, 0.6475], ["O", 0.3275, 0.6717, 0.964], ["O", 0.3506, 0.5532, 0.8173], ["O", 0.9918, 0.5065, 0.9638], ["Y", 0.2321, 0.6567, 0.7416], ["O", 0.2399, 0.8392, 0.7169], ["O", 0.171, 0.3361, 0.6454], ["O", 0.8313, 0.1716, 0.9635], ["O", 0.8189, 0.9269, 0.9073], ["O", 0.6556, 0.3658, 0.8998], ["Y", 0.8099, 0.8647, 0.8051], ["O", 0.4959, 0.4916, 0.645], ["Y", 0.6152, 0.1617, 0.802], ["O", 0.6727, 0.9768, 0.8013], ["O", 0.4117, 0.9887, 0.8231], ["Y", 0.6676, 0.156, 0.6818], ["Mg", 0.616, 0.234, 0.8658], ["O", 0.4124, 0.3958, 0.7631], ["Y", 0.9709, 0.1405, 0.9307], ["O", 0.8271, 0.6739, 0.9632], ["Mg", 0.9231, 0.342, 0.8686], ["Y", 0.1571, 0.5239, 0.9324], ["Y", 0.1623, 0.2006, 0.8575], ["Y", 0.1823, 0.0287, 0.6813], ["O", 0.8386, 0.1935, 0.9021], ["O", 0.1689, 0.3389, 0.961], ["O", 0.5974, 0.9169, 0.6988], ["Y", 0.7225, 0.9985, 0.8715], ["O", 0.2062, 0.3955, 0.9016], ["O", 0.2406, 0.1797, 0.8136], ["O", 0.4292, 0.1199, 0.6971], ["O", 0.3312, 0.1796, 0.9611], ["Y", 0.3677, 0.8353, 0.6784], ["Mg", 0.3721, 0.0318, 0.7368], ["Y", 0.8351, 0.972, 0.6793], ["O", 0.751, 0.1871, 0.845], ["O", 0.353, 0.669, 0.647], ["Y", 0.5141, 0.3486, 0.6792], ["O", 0.5066, 0.5128, 0.962], ["O", 0.9584, 0.8725, 0.7006], ["Y", 0.3568, 0.5774, 0.8678], ["O", 0.6064, 0.5676, 0.6986], ["O", 0.5621, 0.0942, 0.7561], ["O", 0.142, 0.905, 0.8599], ["O", 0.1961, 0.016, 0.7585], ["Mg", 0.892, 0.1774, 0.8116], ["O", 0.8266, 0.1487, 0.6487], ["Y", 0.6923, 0.7327, 0.9341], ["O", 0.7379, 0.3701, 0.7028], ["O", 0.2143, 0.7308, 0.7876], ["O", 0.657, 0.8532, 0.9652], ["Y", 0.3677, 0.3626, 0.9276]]}, "structure_after_r2scan": {"lattice_angstrom": [[9.228, 5.328, 0.0], [-9.228, 5.328, 0.0], [0.0, 0.0, 44.911]], "sites_fractional": [["Si", 0.0008, 0.5002, 0.6123], ["Si", 0.1728, 0.8327, 0.6123], ["Si", 0.0027, 0.0022, 0.611], ["Si", 0.1672, 0.3325, 0.6106], ["Si", 0.3377, 0.6636, 0.611], ["Si", 0.3329, 0.1662, 0.6107], ["Si", 0.4967, 0.4918, 0.6095], ["Si", 0.669, 0.8297, 0.6108], ["Si", 0.5025, 0.999, 0.61], ["Si", 0.6644, 0.3286, 0.6106], ["Si", 0.8331, 0.6648, 0.6021], ["Si", 0.8338, 0.1619, 0.6123], ["C", 0.1691, 0.6653, 0.5977], ["C", 0.3342, 0.999, 0.5967], ["C", 0.1669, 0.1656, 0.5961], ["C", 0.334, 0.498, 0.5958], ["C", 0.5031, 0.8316, 0.5965], ["C", 0.5003, 0.3293, 0.5957], ["C", 0.665, 0.6626, 0.5956], ["C", 0.8345, 0.9972, 0.5969], ["C", 0.6697, 0.1657, 0.5967], ["C", 0.8327, 0.4971, 0.5965], ["C", 0.0033, 0.8328, 0.5976], ["C", 0.9983, 0.332, 0.5977], ["Si", 0.1678, 0.6664, 0.5551], ["Si", 0.3335, 0.9996, 0.5547], ["Si", 0.1665, 0.1668, 0.5545], ["Si", 0.3329, 0.4993, 0.5543], ["Si", 0.5006, 0.8332, 0.5546], ["Si", 0.4993, 0.3317, 0.5542], ["Si", 0.6655, 0.6659, 0.5532], ["Si", 0.8335, 0.0003, 0.5547], ["Si", 0.6671, 0.1663, 0.5546], ["Si", 0.8329, 0.4986, 0.5536], ["Si", 0.0015, 0.8341, 0.5538], ["Si", 0.9996, 0.333, 0.5551], ["C", 0.1667, 0.5, 0.5402], ["C", 0.3333, 0.8333, 0.5402], ["C", 0.1667, 1.0, 0.5402], ["C", 0.3333, 0.3333, 0.5402], ["C", 0.5, 0.6667, 0.5402], ["C", 0.5, 0.1667, 0.5402], ["C", 0.6667, 0.5, 0.5402], ["C", 0.8333, 0.8333, 0.5402], ["C", 0.6667, 1.0, 0.5402], ["C", 0.8333, 0.3333, 0.5402], ["C", 0.0, 0.6667, 0.5402], ["C", 0.0, 0.1667, 0.5402], ["Si", 0.1667, 0.5, 0.4981], ["Si", 0.3333, 0.8333, 0.4981], ["Si", 0.1667, 1.0, 0.4981], ["Si", 0.3333, 0.3333, 0.4981], ["Si", 0.5, 0.6667, 0.4981], ["Si", 0.5, 0.1667, 0.4981], ["Si", 0.6667, 0.5, 0.4981], ["Si", 0.8333, 0.8333, 0.4981], ["Si", 0.6667, 1.0, 0.4981], ["Si", 0.8333, 0.3333, 0.4981], ["Si", 0.0, 0.6667, 0.4981], ["Si", 0.0, 0.1667, 0.4981], ["C", 0.1667, 0.6667, 0.484], ["C", 0.3333, 0.0, 0.484], ["C", 0.1667, 0.1667, 0.484], ["C", 0.3333, 0.5, 0.484], ["C", 0.5, 0.8333, 0.484], ["C", 0.5, 0.3333, 0.484], ["C", 0.6667, 0.6667, 0.484], ["C", 0.8333, 0.0, 0.484], ["C", 0.6667, 0.1667, 0.484], ["C", 0.8333, 0.5, 0.484], ["C", 0.0, 0.8333, 0.484], ["C", 0.0, 0.3333, 0.484], ["Si", 0.1667, 0.6667, 0.442], ["Si", 0.3333, 0.0, 0.442], ["Si", 0.1667, 0.1667, 0.442], ["Si", 0.3333, 0.5, 0.442], ["Si", 0.5, 0.8333, 0.442], ["Si", 0.5, 0.3333, 0.442], ["Si", 0.6667, 0.6667, 0.442], ["Si", 0.8333, 0.0, 0.442], ["Si", 0.6667, 0.1667, 0.442], ["Si", 0.8333, 0.5, 0.442], ["Si", 0.0, 0.8333, 0.442], ["Si", 0.0, 0.3333, 0.442], ["C", 1.0, 0.5, 0.4281], ["C", 0.1667, 0.8333, 0.4281], ["C", 0.0, 0.0, 0.4281], ["C", 0.1667, 0.3333, 0.4281], ["C", 0.3333, 0.6667, 0.4281], ["C", 0.3333, 0.1667, 0.4281], ["C", 0.5, 0.5, 0.4281], ["C", 0.6667, 0.8333, 0.4281], ["C", 0.5, 1.0, 0.4281], ["C", 0.6667, 0.3333, 0.4281], ["C", 0.8333, 0.6667, 0.4281], ["C", 0.8333, 0.1667, 0.4281], ["Si", 1.0, 0.5, 0.3859], ["Si", 0.1667, 0.8333, 0.3859], ["Si", 0.0, 0.0, 0.3859], ["Si", 0.1667, 0.3333, 0.3859], ["Si", 0.3333, 0.6667, 0.3859], ["Si", 0.3333, 0.1667, 0.3859], ["Si", 0.5, 0.5, 0.3859], ["Si", 0.6667, 0.8333, 0.3859], ["Si", 0.5, 1.0, 0.3859], ["Si", 0.6667, 0.3333, 0.3859], ["Si", 0.8333, 0.6667, 0.3859], ["Si", 0.8333, 0.1667, 0.3859], ["C", 0.1667, 0.6667, 0.3719], ["C", 0.3333, 0.0, 0.3719], ["C", 0.1667, 0.1667, 0.3719], ["C", 0.3333, 0.5, 0.3719], ["C", 0.5, 0.8333, 0.3719], ["C", 0.5, 0.3333, 0.3719], ["C", 0.6667, 0.6667, 0.3719], ["C", 0.8333, 0.0, 0.3719], ["C", 0.6667, 0.1667, 0.3719], ["C", 0.8333, 0.5, 0.3719], ["C", 0.0, 0.8333, 0.3719], ["C", 0.0, 0.3333, 0.3719], ["H", 0.1667, 0.6667, 0.3481], ["H", 0.3333, 0.0, 0.3481], ["H", 0.1667, 0.1667, 0.3481], ["H", 0.3333, 0.5, 0.3481], ["H", 0.5, 0.8333, 0.3481], ["H", 0.5, 0.3333, 0.3481], ["H", 0.6667, 0.6667, 0.3481], ["H", 0.8333, 0.0, 0.3481], ["H", 0.6667, 0.1667, 0.3481], ["H", 0.8333, 0.5, 0.3481], ["H", 0.0, 0.8333, 0.3481], ["H", 0.0, 0.3333, 0.3481], ["Si", 0.9977, 0.502, 0.0005], ["Si", 0.1658, 0.8352, 0.9997], ["Si", 0.9971, 0.9998, 0.0007], ["Si", 0.1661, 0.3337, 0.9988], ["Si", 0.3322, 0.667, 0.0004], ["Si", 0.3333, 0.1698, 0.9987], ["Si", 0.5008, 0.5034, 0.9991], ["Si", 0.6636, 0.8385, 0.0005], ["Si", 0.4984, 0.0014, 0.0002], ["Si", 0.6668, 0.3349, 0.9996], ["Si", 0.8314, 0.669, 0.9999], ["Si", 0.8326, 0.1678, 1.0], ["C", 0.1654, 0.6683, 0.0139], ["C", 0.3324, 0.003, 0.0135], ["C", 0.1663, 0.1681, 0.0134], ["C", 0.3326, 0.4999, 0.0133], ["C", 0.4966, 0.8347, 0.0145], ["C", 0.5, 0.3354, 0.0128], ["C", 0.6656, 0.6699, 0.0136], ["C", 0.8327, 0.0023, 0.0144], ["C", 0.6659, 0.168, 0.0136], ["C", 0.8314, 0.5018, 0.0139], ["C", 0.999, 0.8336, 0.0138], ["C", 0.0003, 0.3352, 0.0133], ["Si", 0.1664, 0.6671, 0.056], ["Si", 0.3331, 0.0006, 0.0557], ["Si", 0.1668, 0.1672, 0.0557], ["Si", 0.3331, 0.4996, 0.0557], ["Si", 0.4992, 0.8335, 0.0562], ["Si", 0.4998, 0.3334, 0.0555], ["Si", 0.6663, 0.667, 0.0558], ["Si", 0.8332, 0.0004, 0.0561], ["Si", 0.6664, 0.1667, 0.0559], ["Si", 0.8328, 0.5002, 0.056], ["Si", 0.9998, 0.833, 0.0559], ["Si", 0.0003, 0.3334, 0.0557], ["C", 0.1667, 0.5, 0.07], ["C", 0.3333, 0.8333, 0.07], ["C", 0.1667, 1.0, 0.07], ["C", 0.3333, 0.3333, 0.07], ["C", 0.5, 0.6667, 0.07], ["C", 0.5, 0.1667, 0.07], ["C", 0.6667, 0.5, 0.07], ["C", 0.8333, 0.8333, 0.07], ["C", 0.6667, 1.0, 0.07], ["C", 0.8333, 0.3333, 0.07], ["C", 0.0, 0.6667, 0.07], ["C", 0.0, 0.1667, 0.07], ["Si", 0.1667, 0.5, 0.1121], ["Si", 0.3333, 0.8333, 0.1121], ["Si", 0.1667, 1.0, 0.1121], ["Si", 0.3333, 0.3333, 0.1121], ["Si", 0.5, 0.6667, 0.1121], ["Si", 0.5, 0.1667, 0.1121], ["Si", 0.6667, 0.5, 0.1121], ["Si", 0.8333, 0.8333, 0.1121], ["Si", 0.6667, 1.0, 0.1121], ["Si", 0.8333, 0.3333, 0.1121], ["Si", 0.0, 0.6667, 0.1121], ["Si", 0.0, 0.1667, 0.1121], ["C", 0.1667, 0.6667, 0.1262], ["C", 0.3333, 0.0, 0.1262], ["C", 0.1667, 0.1667, 0.1262], ["C", 0.3333, 0.5, 0.1262], ["C", 0.5, 0.8333, 0.1262], ["C", 0.5, 0.3333, 0.1262], ["C", 0.6667, 0.6667, 0.1262], ["C", 0.8333, 0.0, 0.1262], ["C", 0.6667, 0.1667, 0.1262], ["C", 0.8333, 0.5, 0.1262], ["C", 0.0, 0.8333, 0.1262], ["C", 0.0, 0.3333, 0.1262], ["Si", 0.1667, 0.6667, 0.1682], ["Si", 0.3333, 0.0, 0.1682], ["Si", 0.1667, 0.1667, 0.1682], ["Si", 0.3333, 0.5, 0.1682], ["Si", 0.5, 0.8333, 0.1682], ["Si", 0.5, 0.3333, 0.1682], ["Si", 0.6667, 0.6667, 0.1682], ["Si", 0.8333, 0.0, 0.1682], ["Si", 0.6667, 0.1667, 0.1682], ["Si", 0.8333, 0.5, 0.1682], ["Si", 0.0, 0.8333, 0.1682], ["Si", 0.0, 0.3333, 0.1682], ["C", 1.0, 0.5, 0.1821], ["C", 0.1667, 0.8333, 0.1821], ["C", 0.0, 0.0, 0.1821], ["C", 0.1667, 0.3333, 0.1821], ["C", 0.3333, 0.6667, 0.1821], ["C", 0.3333, 0.1667, 0.1821], ["C", 0.5, 0.5, 0.1821], ["C", 0.6667, 0.8333, 0.1821], ["C", 0.5, 1.0, 0.1821], ["C", 0.6667, 0.3333, 0.1821], ["C", 0.8333, 0.6667, 0.1821], ["C", 0.8333, 0.1667, 0.1821], ["Si", 1.0, 0.5, 0.2243], ["Si", 0.1667, 0.8333, 0.2243], ["Si", 0.0, 0.0, 0.2243], ["Si", 0.1667, 0.3333, 0.2243], ["Si", 0.3333, 0.6667, 0.2243], ["Si", 0.3333, 0.1667, 0.2243], ["Si", 0.5, 0.5, 0.2243], ["Si", 0.6667, 0.8333, 0.2243], ["Si", 0.5, 1.0, 0.2243], ["Si", 0.6667, 0.3333, 0.2243], ["Si", 0.8333, 0.6667, 0.2243], ["Si", 0.8333, 0.1667, 0.2243], ["C", 0.1667, 0.6667, 0.2383], ["C", 0.3333, 0.0, 0.2383], ["C", 0.1667, 0.1667, 0.2383], ["C", 0.3333, 0.5, 0.2383], ["C", 0.5, 0.8333, 0.2383], ["C", 0.5, 0.3333, 0.2383], ["C", 0.6667, 0.6667, 0.2383], ["C", 0.8333, 0.0, 0.2383], ["C", 0.6667, 0.1667, 0.2383], ["C", 0.8333, 0.5, 0.2383], ["C", 0.0, 0.8333, 0.2383], ["C", 0.0, 0.3333, 0.2383], ["H", 0.1667, 0.6667, 0.2621], ["H", 0.3333, 0.0, 0.2621], ["H", 0.1667, 0.1667, 0.2621], ["H", 0.3333, 0.5, 0.2621], ["H", 0.5, 0.8333, 0.2621], ["H", 0.5, 0.3333, 0.2621], ["H", 0.6667, 0.6667, 0.2621], ["H", 0.8333, 0.0, 0.2621], ["H", 0.6667, 0.1667, 0.2621], ["H", 0.8333, 0.5, 0.2621], ["H", 0.0, 0.8333, 0.2621], ["H", 0.0, 0.3333, 0.2621], ["O", 0.9985, 0.9975, 0.9643], ["Y", 0.8155, 0.5206, 0.8008], ["Y", 0.3546, 0.878, 0.8688], ["O", 0.3479, 0.5627, 0.7063], ["O", 0.1139, 0.3983, 0.7614], ["O", 0.221, 0.6516, 0.8478], ["Y", 0.1079, 0.4811, 0.809], ["O", 0.054, 0.2981, 0.841], ["Y", 0.8327, 0.5091, 0.9326], ["O", 0.6005, 0.3183, 0.828], ["O", 0.8357, 0.1348, 0.7146], ["O", 0.1284, 0.0778, 0.9057], ["O", 0.9247, 0.4941, 0.8388], ["Y", 0.1441, 0.3707, 0.6899], ["O", 0.5083, 0.7916, 0.8581], ["O", 0.4619, 0.7354, 0.7589], ["O", 0.5072, 0.9996, 0.6461], ["Y", 0.8963, 0.5536, 0.6866], ["O", 0.8423, 0.3094, 0.79], ["O", 0.9757, 0.4755, 0.9022], ["O", 0.1741, 0.8443, 0.9628], ["O", 0.2495, 0.7326, 0.9075], ["O", 0.674, 0.3353, 0.9627], ["Y", 0.0404, 0.6537, 0.8716], ["Mg", 0.1602, 0.0003, 0.9439], ["O", 0.9589, 0.767, 0.7981], ["O", 0.9478, 0.0613, 0.7811], ["O", 0.5246, 0.5682, 0.9017], ["O", 0.533, 0.0429, 0.8927], ["O", 0.7458, 0.7743, 0.7558], ["Y", 0.1628, 0.1974, 0.7594], ["O", 0.3319, 0.1733, 0.6469], ["Y", 0.4264, 0.7681, 0.8067], ["Mg", 0.3367, 0.8342, 0.9446], ["Y", 0.9658, 0.7916, 0.7461], ["O", 0.4946, 0.001, 0.9633], ["O", 0.904, 0.9799, 0.8477], ["Y", 0.6413, 0.5078, 0.8691], ["O", 0.007, 0.0011, 0.6473], ["Mg", 0.5103, 0.6396, 0.6711], ["Y", 0.4345, 0.3818, 0.8108], ["O", 0.3908, 0.3626, 0.8609], ["O", 0.8845, 0.5577, 0.7523], ["O", 0.1637, 0.1884, 0.7089], ["Y", 0.1888, 0.9269, 0.8067], ["O", 0.0398, 0.4919, 0.7088], ["Y", 0.6691, 0.9463, 0.747], ["Y", 0.5262, 0.5802, 0.7392], ["Y", 0.8776, 0.3388, 0.7413], ["O", 0.6753, 0.8092, 0.6469], ["O", 0.6697, 0.6006, 0.8221], ["Y", 0.6572, 0.1597, 0.9332], ["O", 0.8515, 0.6703, 0.8941], ["O", 0.1834, 0.8429, 0.649], ["O", 0.6656, 0.328, 0.6471], ["Mg", 0.959, 0.889, 0.8829], ["O", 0.9852, 0.5097, 0.6478], ["O", 0.3255, 0.6668, 0.9639], ["O", 0.3451, 0.5309, 0.8168], ["O", 0.9921, 0.5038, 0.9639], ["Y", 0.2301, 0.6325, 0.7414], ["O", 0.234, 0.8148, 0.7173], ["O", 0.1684, 0.3349, 0.6462], ["O", 0.8316, 0.1682, 0.9634], ["O", 0.815, 0.9127, 0.9077], ["O", 0.6554, 0.3495, 0.8993], ["Y", 0.8038, 0.842, 0.8049], ["O", 0.4979, 0.4864, 0.6453], ["Y", 0.6121, 0.1388, 0.802], ["O", 0.6666, 0.9539, 0.8006], ["O", 0.4055, 0.9661, 0.8224], ["Y", 0.6664, 0.1427, 0.6813], ["Mg", 0.6133, 0.2148, 0.8656], ["O", 0.4112, 0.3735, 0.7629], ["Y", 0.967, 0.1299, 0.9307], ["O", 0.8254, 0.6671, 0.963], ["Mg", 0.9194, 0.3249, 0.8688], ["Y", 0.1545, 0.5155, 0.9328], ["Y", 0.1604, 0.1793, 0.8576], ["Y", 0.1771, 0.0137, 0.6804], ["O", 0.8328, 0.1775, 0.9019], ["O", 0.1675, 0.3333, 0.9613], ["O", 0.5896, 0.8937, 0.6982], ["Y", 0.7152, 0.9786, 0.8724], ["O", 0.2035, 0.3845, 0.9021], ["O", 0.237, 0.16, 0.8131], ["O", 0.4211, 0.0967, 0.6965], ["O", 0.3277, 0.1731, 0.9614], ["Y", 0.3629, 0.8319, 0.6773], ["Mg", 0.3661, 0.0114, 0.7367], ["Y", 0.8322, 0.9563, 0.6797], ["O", 0.7469, 0.1655, 0.8448], ["O", 0.3537, 0.6671, 0.6473], ["Y", 0.512, 0.3354, 0.6787], ["O", 0.5041, 0.508, 0.9623], ["O", 0.9509, 0.8356, 0.6989], ["Y", 0.3506, 0.5547, 0.8673], ["O", 0.6132, 0.5553, 0.6984], ["O", 0.5562, 0.0716, 0.756], ["O", 0.1374, 0.8902, 0.8592], ["O", 0.1905, 0.9929, 0.7587], ["Mg", 0.889, 0.1502, 0.8136], ["O", 0.8258, 0.1412, 0.6489], ["Y", 0.685, 0.719, 0.9348], ["O", 0.7317, 0.3486, 0.704], ["O", 0.2071, 0.7035, 0.7871], ["O", 0.657, 0.8487, 0.9648], ["Y", 0.3626, 0.3539, 0.9292]]}, "definitions": "The barrier for holes is the channel's valence edge less the insulator's, and that for electrons is the insulator's conduction edge less the channel's. By our own rule, the glass's valence edge passes over one filled level for every 20 anions, which in oxides usually puts it 0.2 to 0.7 eV under the highest, and with nitrogen can put it further. Its conduction edge passes over up to as many empty levels that are spread over fewer than ten atoms.", "notes_on_the_results": {"known_limit": "Against 12 measured cases on GaN and SiC, ten of this method's conduction edges were within about 0.8 eV, as often high as low. MgO's was about 3 eV too low, and that of an oxide of Al and Ti 1.5 eV too high. So a change in the barrier for electrons between insulators was no better than predicting none. "}, "run_times": ["r²SCAN and HSE06 on the channel's crystal (8 atoms): 8 s on 16 vCPUs (Intel Xeon).", "melt, quench and vibrations of the glass with PET-MAD, 6 runs (108 atoms): 1,664 to 1,764 s each on 4 vCPUs (AMD EPYC).", "r²SCAN relaxation of the glass in the DFT code, 6 runs (108 atoms): 193 to 602 s each on 16 vCPUs (AMD EPYC, Intel Xeon).", "levels of the glass in the DFT code, once with HSE06 and twice with dielectric-dependent PBE0, 6 runs (108 atoms): 225 to 496 s each on 16 vCPUs (AMD EPYC, Intel Xeon).", "melt and quench of the insulator on the channel with PET-MAD, 10 runs (276 atoms): 1,029 to 1,886 s each on 16 vCPUs (AMD EPYC).", "r²SCAN relaxation of the stack in the DFT code, 10 runs (372 atoms): 174 to 323 s each on 16 vCPUs (AMD EPYC)."]}